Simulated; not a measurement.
{"formula": "Sc2GeI2", "space_group": "R-3m", "property": "band gap", "method": {"name": "HSE06, without phonons or spin–orbit coupling, but for the values that name the coupling", "program": "dft", "known_error": "In our tests on 27 semiconductors to which it gave under 1 eV, HSE06 missed the measured gap by 0.2 eV on average."}, "notes": ["The change that spin–orbit coupling makes to the gap is from HSE06 made self-consistent with it.", "In our tests on 16 gaps under 4 eV, HSE06 with the coupling was 0.2 eV narrower than measured on average, and it can be 1 eV narrower in an ionic crystal.", "Coordinates of k are in the reciprocal axes of the conventional cell."], "structure": {"cell": {"a": 3.996, "c": 30.61}, "sites": [["Sc", "6c", 0, 0, 0.3807], ["Ge", "3a", 0, 0, 0], ["I", "6c", 0, 0, 0.2239]], "relaxed_in": "r²SCAN+rVV10", "starting_structure": "a calculated one, made by putting other elements into a structure from the Materials Project or the Crystallography Open Database and relaxing it with the learned potential PET-OMat"}, "values": {"band_gap_eV": 0.41, "gap_type": "indirect", "valence_top_at": "Γ", "conduction_bottom_at": "zone-boundary point k = (0.5, 0, 0.5)", "least_direct_gap_eV": 1.18, "least_direct_gap_at": "zone-boundary point k = (0.5, 0, 0.5)", "band_gap_with_spin_orbit_eV": 0.26, "least_direct_gap_with_spin_orbit_eV": 1.17}, "ground_state": {"method": "r²SCAN+rVV10", "program": "dft", "energy_above_hull_meV_per_atom": 0, "band_gap_eV": 0.16, "band_gap_with_spin_orbit_eV": 0.0, "magnetic_order": "none"}, "notes_on_the_results": {"notes": ["The remaining notes are on the crystal's structure and ground state.", "Spin–orbit coupling takes the ground state's density of states at the Fermi level from 0.00 to 0.03 per eV per atom."]}, "run_times": {"this_property": ["HSE06 single point with band energies, 2 runs (5 atoms): 6 s (49 k-points, bands at 1 k-point) and 14 s (98 k-points, bands at 2 k-points) on 16 vCPUs.", "HSE06+SOC single point with band energies (5 atoms, 49 k-points, bands at 1 k-point): 44 s on 16 vCPUs (Intel Xeon).", "Together these used 17 vCPU-minutes."]}}